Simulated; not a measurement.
{"formula": "LaAuO3", "space_group": "Pbcm", "property": "Seebeck coefficient against doping and temperature", "of": {"carriers": "electrons"}, "method": {"name": "Boltzmann equation at a constant relaxation time, on r²SCAN's bands with spin–orbit coupling", "program": "The DFT code and BoltzTraP2 26.3.1", "known_error": "In our only tests with gaps over 1 eV in r²SCAN, on three oxides and TiCoSb, whose gaps reach 2.2 eV, it fell short of all 14 measured coefficients, typically by a third. Our checks add no k-points between the lines that a note describes, so a value can occasionally be off by several times what they show, above all where many bands cross near an edge, as in a supercell."}, "notes": ["Each mass is that of one parabolic band with as many electrons and the same conductivity or Seebeck coefficient.", "While one sign of carrier conducts, the coefficient depends on how the relaxation time changes with energy, and not on its length. The second set of values has scattering in proportion to the density of states, which in doped crystals missed measurements by more, nearly always falling short, and sometimes had the wrong sign.", "Doping only moves the Fermi level in the static crystal's bands, which is crude at 10²¹ per cm³. Phonon drag and polarons are left out, and whether the crystal can be so doped or so heated isn't calculated.", "The remaining notes are on the crystal's structure and ground state.", "In our tests on compounds of Rh, Ir, Pd, Pt or Au with oxygen or a halogen, the gap in r²SCAN was typically 30 to 50% narrower than HSE06's, which may itself be too wide."], "caution": "Some of these results are doubtful; see the notes after them.", "values": {"net_doping_per_cm3": [1e+18, 1e+19, 1e+20, 1e+21], "seebeck_coefficient_microvolt_per_K": {"300 K": [-683, -485, -287, -99], "600 K": [-762, -564, -366, -178], "900 K": [-817, -619, -421, -230]}, "seebeck_coefficient_with_scattering_by_density_of_states_microvolt_per_K": {"300 K": [-664, -465, -267, -67], "600 K": [-724, -526, -328, -135], "900 K": [-795, -597, -400, -215]}, "seebeck_coefficient_by_axis_microvolt_per_K": {"a": {"300 K": [-682, -484, -286, -95], "600 K": [-744, -546, -348, -152], "900 K": [-778, -579, -381, -183]}, "b": {"300 K": [null, null, null, null], "600 K": [null, null, null, null], "900 K": [null, null, null, -295]}, "c": {"300 K": [-683, -485, -287, -98], "600 K": [-764, -565, -368, -181], "900 K": [-823, -624, -427, -236]}}, "conductivity_over_relaxation_time_1e18_per_ohm_m_s": {"300 K": [0.0089, 0.089, 0.88, 7.6], "600 K": [0.0068, 0.068, 0.67, 6.0], "900 K": [0.0055, 0.055, 0.55, 5.1]}, "conductivity_over_relaxation_time_by_axis_1e18_per_ohm_m_s": {"a": {"300 K": [0.0055, 0.055, 0.55, 4.7], "600 K": [0.004, 0.04, 0.39, 3.4], "900 K": [0.0028, 0.028, 0.28, 2.5]}, "b": {"300 K": [null, null, null, null], "600 K": [null, null, null, null], "900 K": [null, null, null, 0.52]}, "c": {"300 K": [0.021, 0.21, 2.1, 18], "600 K": [0.016, 0.16, 1.6, 14], "900 K": [0.013, 0.13, 1.3, 12]}}, "fermi_level_above_the_conduction_band_bottom_eV": {"300 K": [-0.15, -0.09, -0.03, 0.06], "600 K": [-0.35, -0.23, -0.11, 0.02], "900 K": [-0.58, -0.4, -0.22, -0.03]}, "conductivity_mass_in_electron_masses": {"300 K": [3.2, 3.2, 3.2, 3.7], "600 K": [4.1, 4.1, 4.2, 4.7], "900 K": [5.1, 5.1, 5.1, 5.5]}, "seebeck_mass_in_electron_masses": {"300 K": [4.4, 4.3, 4.3, 3.5], "600 K": [4.0, 4.0, 4.0, 4.0], "900 K": [4.1, 4.1, 4.1, 4.1]}, "highest_power_factor_over_relaxation_time_1e10_W_per_m_K2_s": {"300 K": 9.8, "600 K": 19, "900 K": 27}, "doping_at_that_power_factor_per_cm3": {"300 K": 4e+20, "600 K": 1e+21, "900 K": 1e+21}, "seebeck_coefficient_at_that_power_factor_microvolt_per_K": {"300 K": -174, "600 K": -178, "900 K": -230}, "gap_of_these_bands_eV": 2.19}, "structure": {"cell": {"a": 4.045, "b": 13.111, "c": 5.705}, "sites": [["La", "4d", 0.235, 0.0818, 0.25], ["Au", "4d", 0.428, 0.8295, 0.25], ["O", "4c", 0.3311, 0.25, 0], ["O", "8e", 0.2438, 0.5795, 0.5061]], "relaxed_in": "r²SCAN", "starting_structure": "a measured one from the Crystallography Open Database"}, "ground_state": {"method": "r²SCAN", "program": "dft", "energy_above_hull_meV_per_atom": 0, "magnetic_order": "none"}, "notes_on_the_results": {"notes": ["The bands have a gap of 2.19 eV, against a gap of 2.25 eV without spin–orbit coupling. r²SCAN puts empty f bands too low and filled ones too high, so these results would be unreliable if the narrow f bands of La lay near a band edge, which this calculation doesn't tell.", "The sums count the calculated bands' states within 1.2 eV of the band edges, with BoltzTraP2's limit on the Fermi function's argument (fd._FD_XMAX) set to 60. For the second set, our script finds the mean squared velocity at each energy in bins of 0.005 meV, on up to eight randomly shifted k-meshes.", "BoltzTraP2 interpolated the bands from 846 k-points that symmetry leaves distinct, and misses further points near the edges by about 3 meV. The crystal's lattice planes lie up to 13.1 Å apart, so each k-point near a band edge was put on a line of 16 across the zone, at right angles to those planes. As a check, the sums were repeated with lines of half as many, and with a Fourier series that is smoother from one line to the next, each time with other random shifts. That changes the given tables of Seebeck coefficients and conductivities by 5% or less, with a coefficient's size taken as at least 86 μV/K and at most 500. Any that it changes by over 5%, or doesn't give, is null, as is an axis's coefficient wherever its conductivity is. So is any mass or power factor that rests on one, or itself changes by over 10%, or whose best doping isn't settled.", "The values without an axis are for grains of all orientations side by side. It can conduct under 5% as well along b as it does at best, so the coefficient there is of little use.", "The highest power factor is sought among the dopings of 10¹⁷ to 10²¹ per cm³ that give the coefficient the carriers' own sign, and leave the Fermi level within 0.5 eV of the gap. At 600 and 900 K it is still rising at one of those limits."]}, "run_times": {"this_property": ["r²SCAN+SOC single point with band energies (20 atoms, 32 k-points, bands at 36 k-points): 2.0 min on 4 vCPUs (AMD EPYC 9R14).", "r²SCAN+SOC single point with band energies (20 atoms, 32 k-points, bands at 173 k-points): 6 s on one H100 GPU.", "r²SCAN+SOC single point with band energies, 5 runs (20 atoms, 32 k-points): from 34 s (bands at 33 k-points) to 3.9 min (bands at 160 k-points) on 16 vCPUs (Intel Xeon), summing to 12 min.", "BoltzTraP2, band interpolation and Boltzmann transport, 3 runs (20 atoms, 16 bands): from 18 s (465 irreducible k-points) to 36 s (846 irreducible k-points) on 4 vCPUs (Intel Xeon), summing to 83 s.", "Together these used 3.5 vCPU-hours and 6 s of an H100."]}}